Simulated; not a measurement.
{"formula": "Li4AlRuO6", "space_group": "C2", "property": "orbital make-up of the electronic states", "method": {"name": "r²SCAN, with Löwdin's projections of the states", "program": "our DFT code", "known_error": "In our tests on 61 crystals, our DFT code and VASP agreed within 0.05 eV on a centre and 1 point on a share nine times in ten, but another choice of orbitals often changes a share by 10 to 60% of itself, and typically moves a centre by 0.1 eV, or by 0.3 for an early metal's d and 0.7 for a metal's p."}, "notes": ["Our DFT code projects the states on free atoms' orbitals, made orthogonal by Löwdin's method, and our own script averages over energy, so counts and shares are approximate.", "A shell's centre is the mean energy of the middle 80% of its filled states, over all its element's atoms, and its marks are the means around their 10% and 90% points. Its count includes its share of the bonds, so a formally empty shell has one too.", "What a shell has below the lowest energy that is counted, as in the 2s bands of N, O and F, is left out, so its count can be short.", "Energies are from the valence-band top, and states are counted down to −12 eV. A shell may have gaps between its marks, so its centre is a mean and needn't be a level. Weight in a distant band can pull a mark far out, and the centre too.", "The shares of the highest filled and the lowest empty state are means over any states that are degenerate with them. Those within 0.3 eV can differ, since a flatter band nearby can outweigh that state.", "The rest of the states lies in shells that aren't named, such as most elements' outer s, or in no orbital, as between the atoms. Most metals' empty p shells aren't projected on, so their neighbours' counts and shares take in part of that weight.", "The remaining notes are on the crystal's structure and ground state.", "A non-collinear magnetic order, of which none was calculated, may be lower.", "r²SCAN can choose the wrong magnetic order, or give one to a crystal that really has none."], "caution": "The crystal's structure or ground state is in some doubt; see the notes after the results.", "values": {"filled_shells": {"Al 3p": {"electrons_per_atom": 0.6, "centre_eV": -4.4, "lower_mark_eV": -6.0, "upper_mark_eV": -1.9}, "Ru 4d": {"electrons_per_atom": 5.6, "centre_eV": -4.17, "lower_mark_eV": -6.3, "upper_mark_eV": -0.3}, "O 2p": {"electrons_per_atom": 5.1, "centre_eV": -2.86, "lower_mark_eV": -5.6, "upper_mark_eV": -1.0}}, "shares_within_0.3_eV_of_the_valence_band_top_percent": {"O 2p": 59, "Ru 4d": 37, "Al 3p": 1, "the rest": 3}, "shares_within_0.3_eV_of_the_conduction_band_bottom_percent": {"Ru 4d": 65, "O 2p": 31, "Al 3p": 1, "the rest": 4}, "shares_of_the_highest_filled_state_percent": {"O 2p": 61, "Ru 4d": 36, "the rest": 3}, "shares_of_the_lowest_empty_state_percent": {"Ru 4d": 69, "O 2p": 26, "the rest": 4}}, "structure": {"cell": {"a": 4.993, "b": 8.633, "c": 5.037, "beta": 109.57}, "sites": [["Li", "2a", 0, 0, 0], ["Li", "2a", 0, 0.3192, 0], ["Li", "2a", 0, 0.6604, 0], ["Li", "2b", 0, 0.1593, 0.5], ["Al", "2b", 0, 0.8263, 0.5], ["Ru", "2b", 0, 0.4921, 0.5], ["O", "4c", 0.2204, 0.663, 0.7285], ["O", "4c", 0.2411, 0.8358, 0.2749], ["O", "4c", 0.2493, 0.98, 0.7255]], "relaxed_in": "r²SCAN", "starting_structure": "a calculated one from the Open Quantum Materials Database"}, "ground_state": {"method": "r²SCAN", "program": "our DFT code", "energy_above_hull_meV_per_atom": 0, "magnetic_order": "antiferromagnetic"}, "notes_on_the_results": {"notes": ["The remaining notes are on the crystal's structure and ground state.", "Without a U, the gap in r²SCAN of a compound with moments on an open d shell can be several times too narrow.", "The ground state leaves out spin–orbit coupling, which is strong on Ru, and can change or remove the moments, and with them the order and any gap."]}, "run_times": {"this_property": ["Our DFT code, r²SCAN single point with density of states (24 atoms, 90 k-points, 924-point k-mesh for the density of states, spin-polarised): 2.6 min on 16 vCPUs (Intel Xeon)."]}}